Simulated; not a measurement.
{"formula": "Ba3ThSe7", "space_group": "Imm2", "property": "relaxed structure and ground state", "method": {"name": "AM05", "program": "VASP 6.6.1", "in_general": "The crystal is relaxed with density functional theory in VASP, a plane-wave PAW code, using AM05, a GGA functional, with spin. DFT starts from a learned potential's guess (PET-MAD or PET-OMat) where that lies near the starting structure, and from the starting structure too where the guess goes far. A few collinear magnetic orders are tried wherever a moment survives, and the relaxation keeps the starting symmetry unless such an order lowers it. All this is at 0 K, for perfectly ordered crystals, without zero-point energy, spin–orbit coupling, a Hubbard U or long-range dispersion forces. VASP gives the energies, forces and stresses, and our own optimiser moves the atoms and the cell, with the stress corrected for the finite cutoff."}, "notes": ["Thorium has no stable isotope, so this crystal is radioactive."], "values": {"volume_Å3_per_atom": 31.01, "density_g_per_cm3": 5.83, "formation_energy_eV_per_atom": -1.645, "band_gap_eV": 0.9, "least_direct_gap_eV": 0.9, "magnetic_order": "none"}, "structure": {"cell": {"a": 5.79, "b": 12.43, "c": 9.478}, "sites": [["Ba", "2a", 0, 0, 0], ["Ba", "4d", 0, 0.261, 0.2893], ["Th", "2b", 0, 0.5, 0.9055], ["Se", "2a", 0, 0, 0.3489], ["Se", "4c", 0.2945, 0, 0.6965], ["Se", "4d", 0, 0.2665, 0.9459], ["Se", "4d", 0, 0.4044, 0.6116]], "relaxed_in": "AM05", "starting_structure": "a calculated one from the Materials Project", "before_relaxation": {"space_group": "Imm2", "cell": {"a": 5.867, "b": 12.618, "c": 9.625}, "sites": [["Ba", "2a", 0, 0, 0], ["Ba", "4d", 0, 0.2606, 0.2925], ["Th", "2b", 0, 0.5, 0.9085], ["Se", "2a", 0, 0, 0.35], ["Se", "4c", 0.2969, 0, 0.6985], ["Se", "4d", 0, 0.268, 0.9487], ["Se", "4d", 0, 0.4057, 0.614]]}}, "notes_on_the_results": {"notes": ["Relaxed Ba₃ThSe₇: space group Imm2, 11 atoms in the primitive cell, 31.01 Å³ per atom, 5.83 g/cm³", "Neighbours: Ba1 has 9 Se at 3.30 to 3.35 Å. Ba2 has 9 Se at 3.26 to 3.93 Å. Th has 8 Se at 2.93 to 3.03 Å. Se1 has 2 Th at 2.94 Å (159° apart) and 3 Ba (2 at 3.29 and 1 at 3.31 Å). Se2 has 1 Se at 2.38 Å, 1 Th at 3.00 Å and 3 Ba (2 at 3.32 and 1 at 3.34 Å). Se3 has 1 Th at 2.93 Å and 4 Ba (1 at 3.26, 2 at 3.27 and 1 at 3.35 Å). Se4 has 1 Se at 2.38 Å, 1 Th at 3.03 Å and 5 Ba (2 at 3.30, 1 at 3.54 and 2 at 3.93 Å).", "Formation energy: −1.645 eV per atom, from bcc Ba (space group Im-3m), fcc Th (space group Fm-3m) and trigonal Se (space group P3_121).", "Magnetism: no moments survive from a start with parallel spins.", "Band gap (AM05): 0.90 eV, direct, at a point near k = (0.5, 0, 0). The conduction bands are as low at the zone-boundary point k = (0.5, 0.5, 0), to within 0.01 eV. Here k is in the reciprocal axes of the conventional cell."]}, "run_times": {"this_calculation": ["VASP, AM05 single point, 2 runs (11 atoms): 43 s (24 k-points, spin-polarised, light settings) and 2.1 min (72 k-points) on 16 vCPUs.", "The learned potential PET-OMat, finite-difference Hessian to precondition DFT's relaxation (11 atoms): 11 s on 4 vCPUs (Intel Xeon).", "VASP, AM05 relaxation (11 atoms, 24 k-points, 3 steps): 74 s on 16 vCPUs (Intel Xeon).", "VASP, AM05 single point with band energies (11 atoms, 32 k-points, bands at 79 k-points): 2.3 min on 16 vCPUs (AMD EPYC).", "Together these used 1.7 vCPU-hours."]}}